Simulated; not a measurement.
{"title": "On bare α-Fe₂O₃(01-12), one Fe atom takes 3 HCOO", "sort": "removal by an acid", "process": "A model of a step in thermal atomic layer etching. Materials and reagents are varied systematically, so this pair needn't be a known or workable etch.", "surface": "bare α-Fe₂O₃(01-12). The reacting atom is one of the top Fe atoms, chosen for its low coordination. It starts with 5 O as neighbours.", "notation": "Each energy is that of its equation's right side less the left, so it's negative where energy is released. What isn't in square brackets is a gas.", "series": [{"series": "On oxides, a metal atom takes 3 HCOO", "what_changes": "the surface", "here": "bare α-Fe₂O₃(01-12)"}, {"series": "On bare α-Fe₂O₃(01-12), one Fe atom takes 3 of an anionic ligand", "what_changes": "the ligand", "here": "HCOO"}, {"series": "On bare α-Fe₂O₃(01-12), one Fe atom takes one HCOO after another", "what_changes": "their number", "here": 3}, {"series": "On oxides, a metal atom takes as many HCOO as its valence", "what_changes": "the surface", "here": "bare α-Fe₂O₃(01-12)"}], "method": {"slab": "The slab was cut from the crystal, at r²SCAN+rVV10's lattice, as a stoichiometric and nonpolar one whose ending the learned potential PET-MAD chose. Both its sides were relaxed in r²SCAN+rVV10 before its lowest atoms were held. Its ions start in high spin, in an antiferromagnetic order. The searches for lower electronic states keep that order, and no Hubbard U is used. For this record DFT relaxed all but the 50 held atoms of the slab's 150 (Fe₆₀O₉₀), in a periodic cell of 11.36 by 11.91 Å at 86° (1.35 nm²) that is 30 Å high.", "dft": "Plane-wave PAW DFT in our DFT code, with a cutoff of 570 eV (around which the plane waves fade out), the Γ point alone, Gaussian smearing of 0.02 eV and a dipole correction. Each gas is one molecule in a box, at the same cutoff. Structures were converged on r²SCAN+rVV10's own forces, to 0.03 eV/Å unless a doubt says otherwise, by our optimiser, in which a learned potential only chooses the next point. Each energy is then a single point with a search for lower electronic states, magnetic ones included. The values in HSE06-D3(BJ), rev-vdW-DF2, RPBE and ωB97M-V are such single points on r²SCAN+rVV10's structures, and not those methods' own minima or saddles. RPBE has no dispersion term, so can put a state that dispersion binds, as it does a large adsorbed molecule, far too high.", "search": "Each changed surface was searched with the potential PET-MAD-S 1.6, learned from r²SCAN without spin, with D3(BJ) added, in 480 to 624 relaxations from random starts, short hot dynamics, ligands placed anew, hops of anions and hops of protons. That potential was shown Ga in place of Fe. The lowest forms were then annealed and ranked again by a second learned potential, for further starts. Only forms in which every ligand is whole and bonded to the reacting atom, and no other metal atom has moved by over 1.6 Å, were counted. Those counts include a deeper search, from new starts and with more moves of anions, for the surface with 2 HCOO on its Fe atom and 2 H on its O atoms, the surface with 3 HCOO on its Fe atom and 3 H on its O atoms and the surface without its Fe atom and with 3 H in its place. The vacancy was also searched without the limit on moves, which gained 0.1 eV at most. More starts were then made from these states' forms and their relatives' (with other ligands, or more or fewer, on this slab or a like one), and most were first relaxed and ranked with a second learned potential. Such a start led DFT to the given form of [the surface with 2 HCOO on its Fe atom and 2 H on its O atoms] and [the surface with 3 HCOO on its Fe atom and 3 H on its O atoms]. This record's counts and times leave out that ranking, and the starts that weren't kept. Molecules' shapes and spins were searched with the learned potential OrbMol-v2. DFT relaxed the lowest one or few of each, and its own lowest is given. A lower form may exist.", "crystal": "The bulk crystal is Fe₂O₃ in the space group R-3c, relaxed in r²SCAN+rVV10, with a 5×5×5 mesh of k-points. It starts as an antiferromagnet, and its largest moment in μB ends at 4.1 in HSE06-D3(BJ), 3.5 in RPBE, 3.5 in rev-vdW-DF2, 3.9 in r²SCAN+rVV10 and 4.2 in ωB97M-V."}, "known_errors": ["This sort missed our check against whether acetylacetone etches oxide powders continuously, a little or not at all, which tests only an order. Over 9 cases, the energy of an atom's whole removal from one flat face in r²SCAN+rVV10 put 7 of 20 like pairs (35%) in the measured order, where the mark was 75% and chance gives 50%. So these energies alone don't tell which oxides an acid etches. No other acid was tested. Split afterwards, 4 of 6 pairs of one valence were right, but only 3 of the other 14. The likely reason is that these energies lack the entropy of the gas that is used up, and so favour a metal that takes more ligands.", "A search with twice the effort and another seed led DFT to a form of one of the changed surfaces over 0.1 eV lower in 11 of 46 repeated cases (by up to 1.33 eV). Those repeats were made without any deeper search. On halides, slabs with 1.5 to 2.1 times the atoms changed 12 cases' energies by 0.076 eV on average (2.1% of their mean size), and by at most 0.22. VASP, on the same structures and where it found the same total moments, changed 26 cases' energies by 0.035 eV on average (1.3% of their mean size), and by at most 0.18. A finer k-mesh changed 24 cases' energies by 0.007 eV on average (0.2% of their mean size), and by at most 0.08.", "With two or more ligands on the atom, one search alone can miss a far lower form. ", "Molecules and crystals passed our check of the changes between like cases, against measured or tabulated enthalpies, which include the vibrations that these energies lack. r²SCAN+rVV10's mean errors, with their shares of the enthalpies' mean size, were 0.17 eV (5%) for 19 sublimations of halides, 0.10 eV (9%) for 13 gaseous dimers and adducts, 0.31 eV (33%) for 9 gas reactions that each exchange two to four F for Cl (half of it from InF₃ alone) and 0.33 eV (35%) for 4 reactions that form gaseous acetylacetonates. In the first two groups its values mostly lie above the enthalpies. On r²SCAN+rVV10's structures the four shares were 4, 8, 50 and 52% in HSE06-D3(BJ); 11, 10, 39 and 46% in rev-vdW-DF2; 43, 42, 41 and 53% in RPBE; 4, 5, 35 and 24% in ωB97M-V.", "Energies are electronic ones, extrapolated to no smearing, with no zero-point, thermal or entropy terms and no spin–orbit coupling. They hold for this slab and coverage, and the slab's size wasn't varied for this case.", "These are differences between minima. No barrier was calculated, nor any decomposition of the ligands, and each gas is the one written molecule, though some would condense or form larger ones."], "values": [{"quantity": "energy to take up the last ligand from its acid", "definition": "[the surface with 2 HCOO on its Fe atom and 2 H on its O atoms] + HCOOH → [the surface with 3 HCOO on its Fe atom and 3 H on its O atoms]", "eV": {"r²SCAN+rVV10": -1.62, "HSE06-D3(BJ)": -1.79, "rev-vdW-DF2": -1.01, "RPBE": -0.31}, "agreement": "The 3 methods with dispersion agree on the sign, and span 0.78 eV, or 48% of r²SCAN+rVV10's value. RPBE, without dispersion, has the same sign as r²SCAN+rVV10."}, {"quantity": "energy for the atom to leave with its ligands", "definition": "[the surface with 3 HCOO on its Fe atom and 3 H on its O atoms] → [the surface without its Fe atom and with 3 H in its place] + Fe(HCOO)₃", "eV": {"r²SCAN+rVV10": 4.75, "HSE06-D3(BJ)": 4.72, "rev-vdW-DF2": 3.8, "RPBE": 1.75}, "agreement": "The 3 methods with dispersion agree on the sign, and span 0.95 eV, or 20% of r²SCAN+rVV10's value. RPBE, without dispersion, has the same sign as r²SCAN+rVV10."}, {"quantity": "energy of the whole removal from this site", "definition": "[the starting surface] + 3 HCOOH → [the surface without its Fe atom and with 3 H in its place] + Fe(HCOO)₃", "eV": {"r²SCAN+rVV10": -0.77, "HSE06-D3(BJ)": -0.88, "rev-vdW-DF2": -0.12, "RPBE": -0.05, "ωB97M-V": -1.0}, "agreement": "The 4 methods with dispersion agree on the sign, and span 0.88 eV, or 114% of r²SCAN+rVV10's value. RPBE, without dispersion, has the same sign as r²SCAN+rVV10."}, {"quantity": "energy of the whole removal from the bulk crystal", "definition": "[one Fe atom's share of the bulk crystal] + 3 HCOOH → Fe(HCOO)₃ + 1.5 H₂O", "eV": {"r²SCAN+rVV10": 0.92, "HSE06-D3(BJ)": 0.78, "rev-vdW-DF2": 1.07, "RPBE": 0.45, "ωB97M-V": 0.87}, "agreement": "The 4 methods with dispersion agree on the sign, and span 0.29 eV, or 32% of r²SCAN+rVV10's value. RPBE, without dispersion, has the same sign as r²SCAN+rVV10."}], "notes": ["In the search for the surface with 2 HCOO on its Fe atom and 2 H on its O atoms, the learned potential met a form 0.63 eV below the given one, in which a ligand was no longer bonded to the reacting atom, and which DFT didn't calculate. That form was passed over, so the state may be metastable.", "With 2 HCOO, 1 of the surface's own O has changed site. That state's energy includes this, on which the methods can differ much.", "In the search for the surface with 3 HCOO on its Fe atom and 3 H on its O atoms, the learned potential met a form 0.42 eV below the given one, in which a ligand was no longer bonded to the reacting atom, and which DFT didn't calculate. That form was passed over, so the state may be metastable.", "HSE06-D3(BJ)'s values are less sure, since the program warned of the starting surface, the surface with 2 HCOO on its Fe atom and 2 H on its O atoms, the surface with 3 HCOO on its Fe atom and 3 H on its O atoms and the surface without its Fe atom and with 3 H in its place (dispersion reference change).", "D3's coefficients for Fe switch near these structures, by a step of about 0.18 eV for each such atom, so HSE06-D3(BJ)'s values, and any that build on them, are less sure."], "states": {"about": "All of these are r²SCAN+rVV10's, unless a key names another method. An atom's number is its place in the cell, and a bonded neighbour is any atom within about 1.3 times the sum of the covalent radii. Atoms' moments are Hirshfeld's. A slab's gap and edges are those of the whole thin slab at its k-points, surface states and underside included, so they aren't the material's own. Where a molecule has no bound empty level, its LUMO is a state of its box. The dipole is the whole cell's, and is positive where its positive end is on top. Numbers differ from state to state. Positions are those of the reacting atom, its ligands and their bonded neighbours, or of the atoms around a vacancy, with the vacuum along +z.", "each": [{"state": "the starting surface", "formula": "Fe₆₀O₉₀", "bonded_neighbours_Å": {"Fe35": "O137 1.84, O134 1.89, O103 1.97, O101 1.98, O102 2.18"}, "bonds_that_tie_it_to_the_surface_Å": {"Fe35": [1.84, 1.89, 1.97, 1.98, 2.18]}, "bader_charges_e": {"Fe35": 1.76}, "moments_muB": {"cell": 0.0, "Fe35": -3.85, "sizes on the other Fe": "3.85 to 3.90"}, "gap_eV": {"r²SCAN+rVV10": 1.35, "HSE06-D3(BJ)": 3.24}, "band_edges_from_the_vacuum_eV": {"r²SCAN+rVV10": {"highest_filled": -5.79, "lowest_empty": -4.45}, "HSE06-D3(BJ)": {"highest_filled": -6.78, "lowest_empty": -3.55}}, "dipole_e_Å": 0.01, "positions_Å": "Fe35 8.18 10.28 15.08; O101 9.91 11.05 14.50; O102 9.13 8.40 14.50; O103 7.46 10.23 13.24; O134 6.82 9.03 15.50; O137 7.30 11.84 15.50"}, {"state": "the surface with 2 HCOO on its Fe atom and 2 H on its O atoms", "formula": "Fe₆₀C₂H₄O₉₄", "other_starts_relaxed_by_dft_lie_higher_by_eV": [0.06, 0.06, 0.06, 0.31, 0.48, 0.55, 0.8, 1.1], "bonded_neighbours_Å": {"Fe35": "O134 1.87, O102 1.97, O101 2.00, O153 2.03, O157 2.05, O103 2.14", "H151": "O137 0.98", "H152": "O137 1.00"}, "bonds_that_tie_it_to_the_surface_Å": {"Fe35": [1.87, 1.97, 2.0, 2.14]}, "ligands'_bonds_to_metal_atoms_Å": ["HCOO: O153–Fe35 2.03, O155–Fe36 2.01", "HCOO: O157–Fe35 2.05, O159–Fe39 2.12"], "rise_from_its_starting_place_Å": 0.16, "bader_charges_e": {"Fe35": 1.85, "O153": -1.26, "O155": -1.25, "O157": -1.29, "O159": -1.21, "sum over the ligands": -1.42}, "moments_muB": {"cell": 0.0, "Fe35": -3.94, "sizes on the other Fe": "3.84 to 3.94"}, "gap_eV": {"r²SCAN+rVV10": 1.24, "HSE06-D3(BJ)": 3.08}, "dipole_e_Å": 0.19}, {"state": "the surface with 3 HCOO on its Fe atom and 3 H on its O atoms", "formula": "Fe₆₀C₃H₆O₉₆", "other_starts_relaxed_by_dft_lie_higher_by_eV": [0.2, 0.21, 0.25, 0.35, 0.38, 0.43, 0.45, 0.46], "bonded_neighbours_Å": {"Fe35": "O137 1.84, O101 1.97, O158 2.04, O154 2.04, O135 2.14", "H151": "O134 0.98", "H152": "O133 0.98", "H153": "O132 0.97"}, "bonds_that_tie_it_to_the_surface_Å": {"Fe35": [1.84, 1.97, 2.14]}, "ligands'_bonds_to_metal_atoms_Å": ["HCOO: O154–Fe35 2.04, O156–Fe39 2.02", "HCOO: O158–Fe35 2.04, O160–Fe36 2.02", "HCOO: O162–Fe38 2.03, O164–Fe33 2.07, O164–Fe35 2.38"], "rise_from_its_starting_place_Å": 1.12, "bader_charges_e": {"Fe35": 1.84, "O154": -1.25, "O156": -1.24, "O158": -1.27, "O160": -1.25, "O162": -1.23, "O164": -1.28, "sum over the ligands": -2.1}, "moments_muB": {"cell": 0.0, "Fe35": -4.03, "sizes on the other Fe": "3.84 to 4.00"}, "gap_eV": {"r²SCAN+rVV10": 1.2, "HSE06-D3(BJ)": 3.04}, "band_edges_from_the_vacuum_eV": {"r²SCAN+rVV10": {"highest_filled": -5.3, "lowest_empty": -4.1}, "HSE06-D3(BJ)": {"highest_filled": -6.29, "lowest_empty": -3.25}}, "dipole_e_Å": 0.31, "positions_Å": "Fe33 12.03 11.46 15.15; Fe35 9.05 11.60 16.20; Fe36 9.35 6.70 15.27; Fe38 10.94 14.81 15.23; Fe39 7.42 13.75 15.24; O101 10.04 11.17 14.56; O132 9.90 16.48 15.67; O133 11.73 9.42 15.63; O134 6.68 9.02 15.60; O135 9.36 13.58 15.46; O137 7.33 11.77 15.56; H151 6.96 9.96 15.63; H152 10.98 9.32 16.24; H153 9.23 16.28 16.34; O154 8.60 12.50 17.98; C155 7.83 13.48 18.12; O156 7.26 14.15 17.21; H157 7.62 13.80 19.15; O158 9.32 9.71 16.94; C159 8.63 8.72 17.34; O160 8.86 7.53 17.05; H161 7.81 8.93 18.03; O162 11.49 14.26 17.11; C163 11.47 13.12 17.60; O164 11.25 12.02 16.98; H165 11.66 13.03 18.68"}, {"state": "HCOOH", "formula": "CH₂O₂", "bonded_neighbours_Å": {"H1": "O2 0.97"}, "bader_charges_e": {"H1": 0.59, "O4": -1.21}}, {"state": "the surface without its Fe atom and with 3 H in its place", "formula": "Fe₅₉H₃O₉₀", "other_starts_relaxed_by_dft_lie_higher_by_eV": [0.16, 0.17, 0.31], "bonded_neighbours_Å": {"H150": "O136 0.97", "H151": "O132 0.97", "H152": "O133 0.97", "O136": "H150 0.97, Fe38 2.00, Fe51 2.09", "O102": "Fe51 1.85, Fe23 1.88, Fe29 2.02", "O133": "H152 0.97, Fe52 1.89, Fe29 2.14", "O100": "Fe36 1.88, Fe34 1.93, Fe33 2.01", "O101": "Fe34 1.85, Fe35 1.92, Fe29 1.96", "Fe34": "O101 1.85, O71 1.90, O100 1.93, O129 2.06", "Fe13": "O123 1.89, O111 1.91, O95 1.95, O126 2.06, O130 2.17"}, "moments_muB": {"cell": 5.0, "sizes on the other Fe": "3.82 to 3.96"}, "gap_eV": {"r²SCAN+rVV10": 1.25, "HSE06-D3(BJ)": 3.11}, "dipole_e_Å": 0.09, "positions_Å": "Fe13 11.66 5.63 13.66; Fe34 10.47 9.38 13.70; O100 10.09 11.10 14.50; O101 9.18 8.32 14.50; O102 7.42 10.14 13.22; O132 11.76 9.44 15.72; O133 6.67 8.96 15.66; O136 7.33 11.80 15.55; H150 8.23 11.44 15.49; H151 10.99 9.27 16.28; H152 6.98 9.87 15.79"}, {"state": "Fe(HCOO)₃", "formula": "FeC₃H₃O₆", "other_starts_relaxed_by_dft_lie_higher_by_eV": [0.0, 0.48], "bonded_neighbours_Å": {"Fe1": "O6 2.05, O12 2.05, O2 2.05, O10 2.05, O8 2.05, O4 2.05, C11 2.37, C7 2.37, C3 2.37"}, "bader_charges_e": {"Fe1": 1.87, "O2": -1.2, "O4": -1.2, "O6": -1.2, "O8": -1.2, "O10": -1.2, "O12": -1.2}, "moments_muB": {"molecule": 5.0, "Fe1": 4.14, "O2": 0.13, "O4": 0.13, "O6": 0.13}, "homo_lumo_gap_eV": {"r²SCAN+rVV10": 2.12, "HSE06-D3(BJ)": 4.13}, "positions_Å": "Fe1 7.96 9.18 8.80; O2 8.30 10.16 7.02; C3 7.05 10.30 6.91; O4 6.29 9.84 7.81; H5 6.63 10.81 6.04; O6 9.73 8.16 8.93; C7 9.12 7.13 8.51; O8 7.88 7.21 8.25; H9 9.65 6.18 8.38; O10 7.16 9.02 10.68; C11 7.71 10.12 10.96; O12 8.39 10.72 10.09; H13 7.59 10.55 11.96"}, {"state": "H₂O", "formula": "H₂O", "bonded_neighbours_Å": {"H1": "O2 0.96"}, "bader_charges_e": {"H1": 0.57, "O2": -1.14}}]}, "run_times": ["r²SCAN+rVV10 relaxation in our DFT code, with the learned potential PET-MAD choosing the steps, 31 runs (150 to 165 atoms): 288 to 2,124 s each on 16 vCPUs (AMD EPYC, AMD EPYC 9755, Intel Xeon).", "r²SCAN+rVV10 single point in our DFT code, with a search for lower electronic states, 27 runs (150 to 165 atoms): 228 to 901 s each on 16 vCPUs (AMD EPYC, AMD EPYC 9755, Intel Xeon, Intel Xeon 6975P-C).", "search for low forms with the learned potential PET-MAD and D3(BJ), 9 runs (152 to 165 atoms): 1,814 to 6,536 s each on 16 vCPUs (AMD EPYC, Intel Xeon).", "search for low forms with the learned potential PET-MAD and D3(BJ) (150 atoms): 2,858 s on 32 vCPUs (AMD EPYC).", "rev-vdW-DF2 single point in our DFT code, with a search for lower electronic states, 5 runs (150 to 165 atoms): 80 to 574 s each on 16 vCPUs (AMD EPYC, AMD EPYC 9755).", "RPBE single point in our DFT code, with a search for lower electronic states, 5 runs (150 to 165 atoms): 70 to 230 s each on 16 vCPUs (AMD EPYC, AMD EPYC 9755).", "HSE06-D3(BJ) single point in our DFT code, with a search for lower electronic states, 3 runs (150 to 152 atoms): 29 to 37 s each on one H200.", "ωB97M-V single point in our DFT code, with a search for lower electronic states, 2 runs (150 to 160 atoms): 61 to 74 s each on one H100.", "anneals by molecular dynamics, and relaxations with a learned potential, and not DFT, 4 runs (152 to 165 atoms): 50 to 123 s each on one shared H100.", "HSE06-D3(BJ) single point in our DFT code, with a search for lower electronic states, 2 runs (160 to 165 atoms): 25 to 40 s each on one H100.", "search for a molecule's low forms with the learned potential OrbMol-v2, 3 runs (3 to 13 atoms): 8 to 63 s each on 8 vCPUs (AMD EPYC).", "r²SCAN+rVV10 relaxation of a molecule in our DFT code, with the learned potential OrbMol-v2 choosing the steps, 5 runs (3 to 13 atoms): 14 to 498 s each on 16 vCPUs (AMD EPYC, Intel Xeon).", "r²SCAN+rVV10 single point of a molecule in our DFT code, with a search for lower electronic states, 2 runs (3 to 5 atoms): 32 to 40 s each on 8 vCPUs (AMD EPYC).", "rev-vdW-DF2 single point of a molecule in our DFT code, with a search for lower electronic states, 2 runs (3 to 5 atoms): 18 to 21 s each on 8 vCPUs (AMD EPYC).", "RPBE single point of a molecule in our DFT code, with a search for lower electronic states, 2 runs (3 to 5 atoms): 11 to 13 s each on 8 vCPUs (AMD EPYC).", "HSE06-D3(BJ) single point of a molecule in our DFT code, with a search for lower electronic states, 2 runs (3 to 5 atoms): 20 to 28 s each on 8 vCPUs (AMD EPYC).", "ωB97M-V single point of a molecule in our DFT code, with a search for lower electronic states, 2 runs (3 to 5 atoms): 66 to 72 s each on 8 vCPUs (AMD EPYC).", "ωB97M-V single point in our DFT code, with a search for lower electronic states, 2 runs (152 atoms): 75 to 91 s each on one H200.", "r²SCAN+rVV10 single point of a molecule in our DFT code, with a search for lower electronic states, 3 runs (13 atoms): 112 to 230 s each on 16 vCPUs (Intel Xeon).", "rev-vdW-DF2 single point of a molecule in our DFT code, with a search for lower electronic states (13 atoms): 153 s on 16 vCPUs (Intel Xeon).", "RPBE single point of a molecule in our DFT code, with a search for lower electronic states (13 atoms): 253 s on 16 vCPUs (Intel Xeon).", "HSE06-D3(BJ) single point of a molecule in our DFT code, with a search for lower electronic states (13 atoms): 13 s on one H100.", "ωB97M-V single point of a molecule in our DFT code, with a search for lower electronic states (13 atoms): 28 s on one H100.", "r²SCAN+rVV10 single point of the bulk crystal in our DFT code, with a search for lower electronic states (10 atoms): 24 s on 16 vCPUs (AMD EPYC).", "rev-vdW-DF2 single point of the bulk crystal in our DFT code, with a search for lower electronic states (10 atoms): 10 s on 16 vCPUs (AMD EPYC).", "RPBE single point of the bulk crystal in our DFT code, with a search for lower electronic states (10 atoms): 8 s on 16 vCPUs (AMD EPYC).", "HSE06-D3(BJ) single point of the bulk crystal in our DFT code, with a search for lower electronic states (10 atoms): 17 s on one H100.", "ωB97M-V single point of the bulk crystal in our DFT code, with a search for lower electronic states (10 atoms): 30 s on one H200."]}